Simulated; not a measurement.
{"material": "NiAs on SiGe(110)", "family": "metallic compounds on silicon and germanium", "design": {"semiconductor": "SiGe", "face": "(110)", "contact": "NiAs"}, "name": "NiAs on SiGe(110)", "semiconductor": "SiGe", "semiconductor_face": "(110)", "contact": "NiAs", "contact_structure": "NiAs type", "contact_space_group": "P6_3/mmc", "spin": "none, so any magnetic order is left out", "terminating_element": null, "segregated_element": null, "method": "Periodic cells of alternating semiconductor and contact, each with two interfaces and its own orientation of the contact, which takes the strain. The learned potential PET-MAD chose each cell's endings and arrangement. Our DFT code then relaxed all but the semiconductor's middle in r²SCAN (PAW, 480 eV). A barrier joins r²SCAN's Fermi level to the bulk's HSE06 band edges through the electrostatic potential in that middle, with spin–orbit coupling in the valence edge. It and the interface energy are means of the cell's two interfaces. The interface energy is against the bulk semiconductor and the strained contact, whose strain energy is the learned potential's, at the chemical potentials given, which are in the middle of any range that is left free, and against the pure element for any added atoms. That with no reservoir has each cell at the potentials that favour it least, of those that the two crystals allow. A relaxation has settled once its forces are under 0.12 eV/Å and the next step promises under 0.03 eV, or once they are under 0.35 eV/Å and two steps have gained under 0.03 eV.", "check_against_measurements": {"summary": "This method failed its comparison with measurements on such contacts. Against published barriers of 12 compound contacts on Si and Ge, half of them sputtered nitrides and most with one reading, it was 0.30 eV off (root mean square). The difference between two contacts was 0.36 eV off, which is worse than the 0.26 eV of predicting none, and had the right sign in only 7 of 18 pairs that differ by 0.2 eV or more. Three of the nitrides, including the worst miss, had an amorphous layer at the interface, which the calculation lacks, but it fails without them too. SiGe and interface energies are unchecked. So these values are this method's, and aren't known to be a real contact's.", "properties": {}}, "notes": ["arsenic's chemical potential is against its layers as r²SCAN relaxed them, which lie much further apart than in grey arsenic", "every interface is clean and at 0 K; the search lets the outer 3 to 4 Å of each crystal mix, which for a reactive metal can take up most or all of the contact, as that may be only 11 Å thick", "the search is short and can miss the lowest arrangement, and the barriers have no image lowering or band bending", "the k-mesh is shifted to leave out the zone's centre, so states at a band's very edge aren't sampled; a negative barrier means that the Fermi level lies in the band, and its size is rough", "VASP supplied the band edges' small steps from the k-mesh to the true extrema, and the spin–orbit shift", "SiGe is an ordered crystal, which stands for the alloy with equal parts"], "caution": "Some of these results are doubtful; see the notes after them.", "electron_barrier_eV": 0.73, "hole_barrier_eV": 0.31, "hse06_band_gap_eV": 1.03, "interface_energy_J_per_m2": 0.71, "interface_energy_with_no_reservoir_J_per_m2": 1.02, "values_are": "means over the cells", "cells_without_a_result": 0, "barrier_standard_error_eV": 0.08, "barrier_standard_error_is": "from the 0.14 eV by which such a contact's cells usually scatter", "chemical_potentials_against_the_elements_eV": {"Si": 0.01, "Ge": 0.01, "Ni": -0.29, "As": -0.29}, "cells": [{"contact_face": "(0001)", "contact_strains_percent": [3.0, -6.1], "area_angstrom2": 108.7, "formula": "As60Ge65Ni72Si65", "electron_barrier_eV": 0.67, "hole_barrier_eV": 0.36, "interface_energy_J_per_m2": 0.69, "k_mesh": [4, 2, 1], "largest_force_eV_per_angstrom": 0.075, "relaxation_settled": true, "thickest_mixed_layer_angstrom": 0.0, "contact_atoms": 132, "contact_atoms_over_3.6_angstrom_from_the_semiconductors": 91, "structure_from_the_learned_potential": {"lattice_angstrom": [[3.921, 5.545, 0.0], [-11.762, 11.089, 0.0], [1.431, -3.899, 41.82]], "species": ["Ni", "Ni", "Ni", "Ni", "Ni", "Ni", "Ni", "Ni", "Ni", "Ni", "As", "As", "As", "As", "As", "As", "As", "As", "As", "As", "Ni", "Ni", "Ni", "Ni", "Ni", "Ni", "Ni", "Ni", "Ni", "Ni", "Ni", "Si", "Si", "Ge", "Si", "Si", "Si", "Ge", "Ge", "Ge", "Ge", "Ge", "Ge", "Ge", "Si", "Si", "Si", "Ge", "Ge", "Si", "Si", "Si", "Si", "Si", "Si", "Ge", "Si", "Ge", "Ge", "Ge", "Ge", "Si", "Si", "Si", "Si", "Si", "Ge", "Ge", "Ge", "Ge", "Ge", "Si", "Si", "Si", "Si", "Si", "Ge", "Ge", "Ge", "Ge", "Ge", "Si", "Si", "Si", "Si", "Si", "Ge", "Ge", "Ge", "Ge", "Ge", "Si", "Si", "Si", "Si", "Si", "Ge", "Ge", "Ge", "Ge", "Ge", "Si", "Si", "Si", "Si", "Si", "Ge", "Ge", "Ge", "Ge", "Ge", "Si", "Si", "Si", "Si", "Si", "Ge", "Ge", "Ge", "Ge", "Ge", "Si", "Si", "Si", "Si", "Si", "Ge", "Ge", "Ge", "Ge", "Ge", "Ge", "Ge", "Si", "Ge", "Ge", "Si", "Ge", "Si", "Si", "Si", "Si", "Ge", "Si", "Ge", "Si", "Ge", "Si", "Ge", "Si", "Ge", "Ge", "Ge", "Si", "Ge", "Ge", "Si", "Si", "Si", "Ge", "Ni", "Si", "Ni", "Ni", "Ni", "Ni", "Ni", "Ni", "Ni", "Ni", "Ni", "Ni", "As", "As", "As", "As", "As", "As", "As", "As", "As", "As", "Ni", "Ni", "Ni", "Ni", "Ni", "Ni", "Ni", "Ni", "Ni", "Ni", "As", "As", "As", "As", "As", "As", "As", "As", "As", "As", "Ni", "Ni", "Ni", "Ni", "Ni", "Ni", "Ni", "Ni", "Ni", "Ni", "As", "As", "As", "As", "As", "As", "As", "As", "As", "As", "Ni", "Ni", "Ni", "Ni", "Ni", "Ni", "Ni", "Ni", "Ni", "Ni", "As", "As", "As", "As", "As", "As", "As", "As", "As", "As", "Ni", "Ni", "Ni", "Ni", "Ni", "Ni", "Ni", "Ni", "Ni", "Ni", "As", "As", "As", "As", "As", "As", "As", "As", "As", "As"], "cartesian_positions_angstrom": [[-8.623, 12.219, -15.998], [-5.314, 11.47, -15.939], [-7.059, 8.814, -15.964], [-0.167, 7.355, -15.77], [-3.578, 8.045, -15.81], [-0.479, 1.516, -15.88], [-5.377, 5.423, -15.805], [-6.856, 14.58, -15.9], [-1.732, 4.997, -15.719], [1.058, 4.602, -15.639], [-8.819, 10.039, -15.014], [-3.297, 12.244, -14.948], [-2.148, 2.81, -14.852], [3.324, 4.902, -14.87], [1.401, 2.323, -14.716], [-1.752, 8.897, -14.575], [-5.346, 9.503, -14.544], [-3.646, 6.111, -14.155], [-6.923, 12.783, -14.115], [-0.181, 5.67, -13.854], [-9.031, 11.896, -13.507], [-4.885, 11.658, -13.444], [-5.85, 5.623, -13.319], [-3.728, 8.266, -13.227], [-7.531, 8.351, -13.305], [0.114, 7.937, -13.211], [-2.144, 4.426, -13.182], [1.793, 4.261, -13.207], [-6.264, 15.036, -13.25], [0.027, 0.889, -13.257], [-5.752, 9.676, -12.311], [-1.614, 2.178, -12.198], [-5.713, 7.494, -12.1], [-8.019, 10.341, -12.086], [-10.215, 13.334, -12.069], [-5.408, 13.37, -12.045], [-1.874, 8.075, -11.92], [-4.194, 4.433, -11.907], [-3.517, 10.222, -11.872], [-8.023, 15.573, -11.874], [-0.146, 4.154, -11.733], [1.965, 6.947, -9.874], [-1.962, 6.891, -9.82], [-5.844, 12.483, -9.835], [0.008, 5.554, -9.795], [-7.87, 11.152, -9.838], [-3.921, 5.516, -9.769], [-9.853, 12.512, -9.8], [-5.837, 6.948, -9.751], [-3.868, 11.102, -9.695], [3.889, 5.538, -9.731], [-1.956, 2.759, -7.884], [-1.948, 8.282, -7.857], [-5.87, 13.882, -7.881], [-5.868, 8.365, -7.845], [-7.838, 9.736, -7.882], [1.939, 2.787, -7.842], [-0.009, 4.168, -7.838], [-3.913, 4.123, -7.83], [-7.848, 15.227, -7.81], [-3.882, 9.682, -7.791], [-7.835, 11.1, -5.892], [-3.924, 5.54, -5.884], [-3.91, 11.104, -5.865], [-11.763, 11.088, -5.871], [-0.002, 5.545, -5.875], [-5.87, 12.491, -5.905], [-1.96, 6.921, -5.878], [-5.874, 6.946, -5.893], [-9.804, 12.475, -5.886], [1.963, 6.93, -5.897], [-5.881, 13.861, -3.921], [-1.96, 8.317, -3.921], [-5.881, 8.317, -3.921], [-9.802, 13.861, -3.921], [-1.96, 2.772, -3.921], [-7.841, 9.703, -3.921], [-3.921, 4.158, -3.921], [-3.921, 9.703, -3.921], [-7.841, 15.248, -3.921], [0.0, 4.158, -3.921], [-7.841, 11.089, -1.96], [-3.921, 5.545, -1.96], [-3.921, 11.089, -1.96], [0.0, 0.0, -1.96], [0.0, 5.545, -1.96], [-5.881, 12.475, -1.96], [-1.96, 6.931, -1.96], [-5.881, 6.931, -1.96], [-9.802, 12.475, -1.96], [1.96, 6.931, -1.96], [-5.881, 13.861, 0.0], [-1.96, 8.317, 0.0], [-5.881, 8.317, 0.0], [-9.802, 13.861, 0.0], [-1.96, 2.772, 0.0], [-7.841, 9.703, 0.0], [-3.921, 4.158, 0.0], [-3.921, 9.703, 0.0], [-7.841, 15.248, 0.0], [0.0, 4.158, 0.0], [-7.841, 11.089, 1.96], [-3.921, 5.545, 1.96], [-3.921, 11.089, 1.96], [-11.762, 11.089, 1.96], [0.0, 5.545, 1.96], [-5.881, 12.475, 1.96], [-1.96, 6.931, 1.96], [-5.881, 6.931, 1.96], [-9.802, 12.475, 1.96], [1.96, 6.931, 1.96], [-5.881, 13.861, 3.921], [-1.96, 8.317, 3.921], [-5.881, 8.317, 3.921], [1.96, 2.772, 3.921], [-1.96, 2.772, 3.921], [-7.841, 9.703, 3.921], [-3.921, 4.158, 3.921], [-3.921, 9.703, 3.921], [-7.841, 15.248, 3.921], [0.0, 4.158, 3.921], [-7.866, 11.072, 5.886], [-3.913, 5.575, 5.856], [-3.928, 11.11, 5.872], [-11.762, 11.073, 5.906], [0.011, 5.523, 5.89], [-5.909, 12.463, 5.882], [-1.937, 6.938, 5.888], [-5.876, 6.943, 5.886], [-9.807, 12.479, 5.916], [1.96, 6.918, 5.871], [-7.874, 9.613, 7.804], [0.008, 4.098, 7.839], [-1.991, 2.802, 7.797], [-3.911, 9.724, 7.825], [-3.914, 4.219, 7.821], [-1.949, 8.38, 7.824], [-7.86, 15.239, 7.895], [-5.867, 8.329, 7.854], [-5.934, 13.817, 7.869], [-9.784, 13.805, 7.946], [-0.073, 5.591, 9.691], [1.899, 6.942, 9.7], [-3.89, 5.664, 9.742], [-5.913, 12.302, 9.746], [-7.867, 16.687, 9.818], [-1.946, 7.055, 9.8], [-3.855, 11.086, 9.821], [-5.852, 6.995, 9.838], [-7.902, 10.792, 9.873], [-9.728, 12.459, 9.986], [-8.569, 9.248, 11.722], [-4.014, 4.453, 11.78], [-2.137, 2.297, 11.912], [-0.33, 4.794, 11.917], [-8.328, 15.673, 11.946], [-7.23, 12.432, 11.943], [-5.705, 8.252, 11.926], [-1.542, 8.007, 12.024], [-4.093, 10.232, 12.034], [-9.112, 13.477, 12.06], [0.435, 2.345, 12.137], [-5.062, 12.519, 12.067], [-6.57, 10.315, 12.189], [-6.61, 14.384, 13.088], [-3.586, 8.025, 13.142], [0.158, 6.836, 13.234], [-2.223, 4.158, 13.221], [-1.988, 10.06, 13.258], [1.422, 4.087, 13.323], [-8.718, 11.161, 13.274], [-0.882, 0.931, 13.34], [-5.588, 6.814, 13.888], [-2.108, 6.351, 14.076], [-10.718, 10.791, 14.371], [-8.693, 13.463, 14.377], [-5.072, 12.888, 14.387], [-0.467, 3.026, 14.545], [-7.068, 10.092, 14.496], [-0.116, 9.037, 14.584], [1.454, 5.754, 14.889], [-3.63, 9.612, 14.846], [-7.05, 7.978, 15.555], [-6.832, 14.208, 15.653], [-3.892, 7.405, 15.66], [-0.368, 6.977, 15.752], [-5.314, 10.973, 15.75], [-2.119, 4.31, 15.786], [1.442, 3.551, 15.837], [-8.784, 11.492, 15.772], [-0.452, 0.987, 15.842], [-1.66, 10.464, 15.787], [-3.769, 5.525, 17.1], [-1.903, 8.291, 16.905], [-5.368, 8.836, 17.035], [-3.36, 11.637, 17.026], [-6.9, 12.202, 17.019], [-10.418, 12.728, 17.193], [-8.85, 9.381, 16.863], [-8.435, 15.489, 17.006], [-0.28, 4.984, 17.112], [-2.253, 2.221, 17.028], [-3.679, 7.63, 18.264], [-1.78, 10.244, 18.289], [-5.225, 10.9, 18.268], [-7.312, 8.153, 18.214], [-6.802, 14.242, 18.263], [1.422, 3.789, 18.348], [-8.786, 11.42, 18.286], [-0.637, 0.866, 18.346], [-0.162, 7.036, 18.326], [-2.182, 4.236, 18.34], [-5.607, 6.862, 19.437], [-3.642, 9.605, 19.627], [-7.179, 10.188, 19.489], [-5.218, 12.966, 19.581], [-8.732, 13.511, 19.57], [-0.511, 2.97, 19.521], [-10.681, 10.728, 19.569], [1.486, 5.739, 19.721], [-2.062, 6.296, 19.575], [-0.105, 9.055, 19.617], [-3.764, 7.508, 20.82], [-1.691, 10.412, 20.811], [-5.348, 10.88, 20.779], [-7.21, 8.188, 20.766], [-6.865, 14.243, 20.838], [1.33, 3.59, 20.897], [-8.832, 11.478, 20.85], [-0.484, 0.999, 20.885], [-0.158, 7.002, 20.876], [-2.105, 4.224, 20.887], [-3.774, 5.526, 22.185], [-1.83, 8.294, 21.986], [-5.351, 8.852, 22.131], [-3.391, 11.618, 21.932], [-6.926, 12.196, 22.093], [-10.457, 12.748, 22.302], [-8.897, 9.404, 22.107], [-8.514, 15.522, 22.044], [-0.252, 5.003, 22.18], [-2.23, 2.193, 22.198], [-3.597, 7.605, 23.366], [-1.81, 10.265, 23.336], [-5.18, 10.96, 23.316], [-7.288, 8.008, 23.289], [-6.874, 14.225, 23.39], [1.412, 3.859, 23.471], [-8.78, 11.452, 23.45], [-0.672, 0.838, 23.457], [-0.303, 7.084, 23.425], [-2.136, 4.295, 23.435], [-5.596, 6.867, 24.471], [-3.673, 9.625, 24.667], [-7.114, 10.128, 24.41], [-5.214, 12.945, 24.701], [-8.784, 13.514, 24.663], [-0.518, 2.963, 24.629], [-10.702, 10.76, 24.633], [1.572, 5.716, 24.977], [-2.052, 6.284, 24.784], [-0.088, 9.084, 24.66]]}, "structure_relaxed_in_r2scan": {"lattice_angstrom": [[3.921, 5.545, 0.0], [-11.762, 11.089, 0.0], [1.424, -3.893, 41.795]], "species": ["Ni", "Ni", "Ni", "Ni", "Ni", "Ni", "Ni", "Ni", "Ni", "Ni", "As", "As", "As", "As", "As", "As", "As", "As", "As", "As", "Ni", "Ni", "Ni", "Ni", "Ni", "Ni", "Ni", "Ni", "Ni", "Ni", "Ni", "Si", "Si", "Ge", "Si", "Si", "Si", "Ge", "Ge", "Ge", "Ge", "Ge", "Ge", "Ge", "Si", "Si", "Si", "Ge", "Ge", "Si", "Si", "Si", "Si", "Si", "Si", "Ge", "Si", "Ge", "Ge", "Ge", "Ge", "Si", "Si", "Si", "Si", "Si", "Ge", "Ge", "Ge", "Ge", "Ge", "Si", "Si", "Si", "Si", "Si", "Ge", "Ge", "Ge", "Ge", "Ge", "Si", "Si", "Si", "Si", "Si", "Ge", "Ge", "Ge", "Ge", "Ge", "Si", "Si", "Si", "Si", "Si", "Ge", "Ge", "Ge", "Ge", "Ge", "Si", "Si", "Si", "Si", "Si", "Ge", "Ge", "Ge", "Ge", "Ge", "Si", "Si", "Si", "Si", "Si", "Ge", "Ge", "Ge", "Ge", "Ge", "Si", "Si", "Si", "Si", "Si", "Ge", "Ge", "Ge", "Ge", "Ge", "Ge", "Ge", "Si", "Ge", "Ge", "Si", "Ge", "Si", "Si", "Si", "Si", "Ge", "Si", "Ge", "Si", "Ge", "Si", "Ge", "Si", "Ge", "Ge", "Ge", "Si", "Ge", "Ge", "Si", "Si", "Si", "Ge", "Ni", "Si", "Ni", "Ni", "Ni", "Ni", "Ni", "Ni", "Ni", "Ni", "Ni", "Ni", "As", "As", "As", "As", "As", "As", "As", "As", "As", "As", "Ni", "Ni", "Ni", "Ni", "Ni", "Ni", "Ni", "Ni", "Ni", "Ni", "As", "As", "As", "As", "As", "As", "As", "As", "As", "As", "Ni", "Ni", "Ni", "Ni", "Ni", "Ni", "Ni", "Ni", "Ni", "Ni", "As", "As", "As", "As", "As", "As", "As", "As", "As", "As", "Ni", "Ni", "Ni", "Ni", "Ni", "Ni", "Ni", "Ni", "Ni", "Ni", "As", "As", "As", "As", "As", "As", "As", "As", "As", "As", "Ni", "Ni", "Ni", "Ni", "Ni", "Ni", "Ni", "Ni", "Ni", "Ni", "As", "As", "As", "As", "As", "As", "As", "As", "As", "As"], "cartesian_positions_angstrom": [[-8.587, 12.144, -15.974], [-5.32, 11.502, -15.888], [-7.061, 8.798, -15.961], [-0.137, 7.359, -15.741], [-3.589, 8.105, -15.802], [-0.478, 1.459, -15.872], [-5.384, 5.389, -15.785], [-6.835, 14.571, -15.861], [-1.739, 4.965, -15.679], [1.107, 4.573, -15.63], [-8.802, 10.008, -14.99], [-3.276, 12.241, -14.947], [-2.102, 2.762, -14.782], [3.364, 4.867, -14.818], [1.432, 2.296, -14.788], [-1.734, 8.876, -14.571], [-5.326, 9.51, -14.559], [-3.635, 6.102, -14.145], [-6.906, 12.776, -14.088], [-0.157, 5.644, -13.804], [-9.024, 11.901, -13.493], [-4.872, 11.685, -13.419], [-5.84, 5.663, -13.317], [-3.733, 8.253, -13.23], [-7.503, 8.383, -13.312], [0.088, 7.926, -13.181], [-2.142, 4.419, -13.173], [1.781, 4.171, -13.219], [-6.316, 15.062, -13.264], [0.001, 0.974, -13.282], [-5.728, 9.701, -12.345], [-1.626, 2.211, -12.165], [-5.704, 7.519, -12.086], [-7.998, 10.358, -12.084], [-10.243, 13.306, -12.068], [-5.419, 13.412, -12.057], [-1.894, 8.068, -11.894], [-4.212, 4.436, -11.925], [-3.471, 10.196, -11.874], [-8.057, 15.667, -11.909], [-0.151, 4.155, -11.704], [1.95, 6.966, -9.858], [-1.987, 6.881, -9.808], [-5.842, 12.502, -9.844], [-0.002, 5.564, -9.775], [-7.88, 11.165, -9.824], [-3.932, 5.489, -9.759], [-9.879, 12.512, -9.792], [-5.83, 6.939, -9.739], [-3.866, 11.107, -9.697], [3.864, 5.537, -9.712], [-1.961, 2.772, -7.868], [-1.964, 8.28, -7.85], [-5.869, 13.88, -7.868], [-5.874, 8.372, -7.839], [-7.844, 9.742, -7.873], [1.923, 2.784, -7.828], [-0.013, 4.177, -7.825], [-3.928, 4.116, -7.82], [-7.857, 15.212, -7.806], [-3.893, 9.69, -7.794], [-7.841, 11.1, -5.89], [-3.931, 5.54, -5.885], [-3.915, 11.101, -5.868], [-11.768, 11.082, -5.874], [-0.004, 5.55, -5.869], [-5.874, 12.49, -5.899], [-1.966, 6.923, -5.877], [-5.881, 6.95, -5.895], [-9.811, 12.473, -5.882], [1.963, 6.934, -5.896], [-5.881, 13.861, -3.921], [-1.96, 8.317, -3.921], [-5.881, 8.317, -3.921], [-9.802, 13.861, -3.921], [-1.96, 2.772, -3.921], [-7.841, 9.703, -3.921], [-3.921, 4.158, -3.921], [-3.921, 9.703, -3.921], [-7.841, 15.248, -3.921], [0.0, 4.158, -3.921], [-7.841, 11.089, -1.96], [-3.921, 5.545, -1.96], [-3.921, 11.089, -1.96], [0.0, 0.0, -1.96], [0.0, 5.545, -1.96], [-5.881, 12.475, -1.96], [-1.96, 6.931, -1.96], [-5.881, 6.931, -1.96], [-9.802, 12.475, -1.96], [1.96, 6.931, -1.96], [-5.881, 13.861, 0.0], [-1.96, 8.317, 0.0], [-5.881, 8.317, 0.0], [-9.802, 13.861, 0.0], [-1.96, 2.772, 0.0], [-7.841, 9.703, 0.0], [-3.921, 4.158, 0.0], [-3.921, 9.703, 0.0], [-7.841, 15.248, 0.0], [0.0, 4.158, 0.0], [-7.841, 11.089, 1.96], [-3.921, 5.545, 1.96], [-3.921, 11.089, 1.96], [-11.762, 11.089, 1.96], [0.0, 5.545, 1.96], [-5.881, 12.475, 1.96], [-1.96, 6.931, 1.96], [-5.881, 6.931, 1.96], [-9.802, 12.475, 1.96], [1.96, 6.931, 1.96], [-5.881, 13.861, 3.921], [-1.96, 8.317, 3.921], [-5.881, 8.317, 3.921], [1.96, 2.772, 3.921], [-1.96, 2.772, 3.921], [-7.841, 9.703, 3.921], [-3.921, 4.158, 3.921], [-3.921, 9.703, 3.921], [-7.841, 15.248, 3.921], [0.0, 4.158, 3.921], [-7.869, 11.068, 5.884], [-3.911, 5.569, 5.856], [-3.928, 11.11, 5.86], [-11.759, 11.078, 5.902], [0.012, 5.522, 5.884], [-5.913, 12.46, 5.886], [-1.932, 6.931, 5.882], [-5.874, 6.936, 5.875], [-9.805, 12.486, 5.918], [1.96, 6.923, 5.874], [-7.871, 9.603, 7.79], [0.004, 4.108, 7.83], [-1.992, 2.804, 7.796], [-3.896, 9.7, 7.776], [-3.915, 4.22, 7.817], [-1.937, 8.365, 7.808], [-7.846, 15.25, 7.886], [-5.862, 8.32, 7.829], [-5.933, 13.798, 7.878], [-9.782, 13.828, 7.935], [-0.086, 5.602, 9.674], [1.885, 6.964, 9.714], [-3.897, 5.677, 9.728], [-5.881, 12.261, 9.776], [-7.871, 16.714, 9.803], [-1.959, 7.071, 9.801], [-3.829, 11.025, 9.756], [-5.875, 7.0, 9.825], [-7.914, 10.798, 9.841], [-9.72, 12.486, 9.984], [-8.544, 9.264, 11.74], [-4.024, 4.475, 11.77], [-2.152, 2.321, 11.935], [-0.342, 4.728, 11.883], [-8.283, 15.691, 11.93], [-7.201, 12.464, 11.991], [-5.713, 8.244, 11.92], [-1.509, 8.009, 12.024], [-4.105, 10.235, 12.001], [-9.066, 13.512, 12.062], [0.473, 2.354, 12.082], [-5.05, 12.525, 12.122], [-6.568, 10.322, 12.219], [-6.576, 14.411, 13.093], [-3.587, 8.045, 13.122], [0.149, 6.777, 13.212], [-2.232, 4.2, 13.209], [-1.977, 10.085, 13.25], [1.437, 4.098, 13.322], [-8.704, 11.193, 13.287], [-0.836, 0.944, 13.327], [-5.605, 6.84, 13.889], [-2.118, 6.379, 14.035], [-10.719, 10.796, 14.407], [-8.727, 13.49, 14.391], [-5.097, 12.908, 14.428], [-0.472, 3.037, 14.505], [-7.091, 10.125, 14.525], [-0.133, 9.055, 14.575], [1.456, 5.769, 14.88], [-3.642, 9.624, 14.823], [-7.093, 8.013, 15.573], [-6.847, 14.207, 15.644], [-3.785, 7.409, 15.642], [-0.385, 6.994, 15.712], [-5.307, 10.972, 15.764], [-2.121, 4.315, 15.756], [1.423, 3.57, 15.831], [-8.828, 11.542, 15.774], [-0.466, 1.004, 15.84], [-1.672, 10.46, 15.772], [-3.749, 5.512, 17.061], [-1.88, 8.299, 16.953], [-5.364, 8.827, 17.0], [-3.368, 11.657, 17.022], [-6.914, 12.198, 17.006], [-10.412, 12.729, 17.186], [-8.866, 9.403, 16.864], [-8.43, 15.498, 17.012], [-0.263, 4.974, 17.068], [-2.245, 2.226, 17.006], [-3.712, 7.63, 18.274], [-1.788, 10.288, 18.29], [-5.27, 10.882, 18.288], [-7.331, 8.195, 18.221], [-6.789, 14.249, 18.278], [1.415, 3.755, 18.353], [-8.793, 11.405, 18.317], [-0.606, 0.864, 18.351], [-0.151, 7.022, 18.31], [-2.179, 4.232, 18.334], [-5.624, 6.859, 19.477], [-3.651, 9.614, 19.61], [-7.191, 10.186, 19.56], [-5.23, 12.953, 19.559], [-8.742, 13.513, 19.553], [-0.526, 2.97, 19.546], [-10.697, 10.73, 19.614], [1.46, 5.75, 19.666], [-2.072, 6.305, 19.555], [-0.116, 9.053, 19.586], [-3.73, 7.523, 20.823], [-1.702, 10.372, 20.81], [-5.308, 10.891, 20.818], [-7.221, 8.119, 20.777], [-6.867, 14.203, 20.834], [1.346, 3.638, 20.89], [-8.839, 11.516, 20.882], [-0.551, 0.993, 20.901], [-0.164, 7.004, 20.871], [-2.122, 4.243, 20.875], [-3.75, 5.519, 22.143], [-1.797, 8.279, 22.029], [-5.332, 8.839, 22.096], [-3.373, 11.598, 22.014], [-6.917, 12.183, 22.12], [-10.46, 12.751, 22.264], [-8.884, 9.396, 22.065], [-8.497, 15.52, 22.069], [-0.231, 4.99, 22.168], [-2.217, 2.195, 22.174], [-3.596, 7.57, 23.373], [-1.765, 10.286, 23.324], [-5.241, 10.929, 23.344], [-7.258, 8.062, 23.287], [-6.862, 14.264, 23.371], [1.409, 3.816, 23.471], [-8.802, 11.419, 23.452], [-0.666, 0.852, 23.465], [-0.225, 7.03, 23.438], [-2.112, 4.282, 23.404], [-5.606, 6.887, 24.494], [-3.68, 9.626, 24.636], [-7.174, 10.149, 24.506], [-5.214, 12.947, 24.633], [-8.785, 13.497, 24.64], [-0.536, 2.973, 24.674], [-10.715, 10.751, 24.662], [1.55, 5.706, 24.94], [-2.051, 6.288, 24.758], [-0.09, 9.075, 24.662]]}}, {"contact_face": "(10-10)", "contact_strains_percent": [-4.3, -5.7], "area_angstrom2": 65.2, "formula": "As32Ge42Ni42Si44", "electron_barrier_eV": 0.74, "hole_barrier_eV": 0.29, "interface_energy_J_per_m2": 0.62, "rough_electron_barriers_at_the_semiconductors_upper_and_lower_faces_from_the_field_in_its_middle_eV": [0.68, 0.8], "k_mesh": [4, 4, 1], "largest_force_eV_per_angstrom": 0.083, "relaxation_settled": true, "thickest_mixed_layer_angstrom": 1.2, "contact_atoms": 74, "contact_atoms_over_3.6_angstrom_from_the_semiconductors": 45, "structure_from_the_learned_potential": {"lattice_angstrom": [[3.921, 5.545, 0.0], [-7.841, 5.545, 0.0], [-3.201, 3.652, 42.187]], "species": ["Ni", "Ni", "Ni", "Ni", "Ni", "Ni", "Ni", "Ni", "As", "As", "As", "As", "As", "As", "As", "As", "Ni", "Ni", "Ni", "Ni", "Ni", "Ni", "Ni", "Ni", "Si", "Ge", "Ge", "Si", "Ni", "Ge", "Si", "Si", "Si", "Si", "Ge", "Ge", "Ge", "Si", "Ge", "Ge", "Si", "Si", "Ge", "Si", "Si", "Si", "Si", "Ge", "Ge", "Ge", "Si", "Si", "Si", "Ge", "Ge", "Ge", "Si", "Si", "Si", "Ge", "Ge", "Ge", "Si", "Si", "Si", "Ge", "Ge", "Ge", "Si", "Si", "Si", "Ge", "Ge", "Ge", "Si", "Si", "Si", "Ge", "Ge", "Ge", "Si", "Si", "Si", "Ge", "Ge", "Ge", "Si", "Si", "Si", "Ge", "Ge", "Ge", "Ge", "Ge", "Si", "Si", "Si", "Ge", "Ge", "Si", "Ge", "Si", "Ge", "Si", "Si", "Si", "Ni", "Ni", "Ni", "Ge", "Ge", "Si", "Ge", "Si", "Ni", "Ni", "Ni", "Ni", "Ni", "Ni", "As", "As", "As", "As", "As", "As", "As", "As", "Ni", "Ni", "Ni", "Ni", "Ni", "Ni", "Ni", "Ni", "As", "As", "As", "As", "As", "As", "As", "As", "Ni", "Ni", "Ni", "Ni", "Ni", "Ni", "Ni", "Ni", "As", "As", "As", "As", "As", "As", "As", "As"], "cartesian_positions_angstrom": [[-2.802, 5.955, -18.937], [-0.84, 8.743, -18.944], [1.122, 7.367, -18.902], [1.142, 3.184, -18.82], [-2.799, 10.123, -18.795], [-0.836, 4.555, -18.836], [3.07, 5.95, -18.744], [-4.765, 7.331, -18.736], [-0.878, 6.68, -17.8], [-2.83, 3.899, -17.749], [-6.702, 6.612, -17.551], [-4.761, 9.428, -17.535], [0.278, 3.719, -16.704], [-1.893, 9.488, -16.698], [-3.852, 6.699, -16.676], [2.118, 6.634, -16.662], [0.083, 5.861, -15.853], [-1.79, 7.378, -15.772], [-1.763, 3.252, -15.758], [-3.78, 4.565, -15.697], [0.138, 1.707, -15.453], [-3.764, 8.827, -15.357], [1.99, 4.53, -15.235], [-5.851, 5.758, -15.168], [-1.837, 5.33, -14.642], [0.167, 8.03, -14.599], [-5.7, 7.896, -14.138], [-3.96, 10.845, -14.069], [2.004, 6.808, -13.951], [-2.796, 7.458, -13.638], [0.445, 5.235, -13.646], [-4.2, 5.449, -13.632], [-1.949, 2.551, -12.06], [-5.775, 8.402, -11.764], [-3.894, 9.921, -11.758], [-3.876, 4.053, -11.724], [-0.024, 4.006, -11.677], [-2.03, 8.413, -11.62], [1.93, 6.961, -9.898], [-5.813, 6.944, -9.843], [-0.007, 5.527, -9.816], [0.005, 0.113, -9.786], [-1.979, 6.896, -9.775], [-3.908, 5.486, -9.793], [-1.969, 2.757, -7.888], [-5.852, 8.335, -7.872], [-1.969, 8.311, -7.831], [-3.904, 9.741, -7.86], [-0.001, 4.147, -7.854], [-3.92, 4.14, -7.818], [-3.924, 5.546, -5.875], [-7.835, 5.554, -5.882], [0.002, 5.536, -5.889], [-1.96, 6.924, -5.874], [-5.872, 6.946, -5.897], [1.961, 6.932, -5.901], [-1.96, 8.317, -3.921], [-5.881, 8.317, -3.921], [-1.96, 2.772, -3.921], [-3.921, 4.158, -3.921], [-3.921, 9.703, -3.921], [0.0, 4.158, -3.921], [-3.921, 5.545, -1.96], [0.0, 0.0, -1.96], [0.0, 5.545, -1.96], [-1.96, 6.931, -1.96], [-5.881, 6.931, -1.96], [1.96, 6.931, -1.96], [-1.96, 8.317, 0.0], [-5.881, 8.317, 0.0], [-1.96, 2.772, 0.0], [-3.921, 4.158, 0.0], [-3.921, 9.703, 0.0], [0.0, 4.158, 0.0], [-3.921, 5.545, 1.96], [-7.841, 5.545, 1.96], [0.0, 5.545, 1.96], [-1.96, 6.931, 1.96], [-5.881, 6.931, 1.96], [1.96, 6.931, 1.96], [-1.96, 8.317, 3.921], [1.96, 2.772, 3.921], [-1.96, 2.772, 3.921], [-3.921, 4.158, 3.921], [-3.921, 9.703, 3.921], [0.0, 4.158, 3.921], [-3.944, 5.536, 5.887], [-7.843, 5.529, 5.874], [0.016, 5.553, 5.915], [-1.972, 6.915, 5.897], [-5.896, 6.929, 5.862], [1.984, 6.942, 5.893], [-3.953, 4.085, 7.801], [-3.934, 9.667, 7.816], [-1.932, 2.848, 7.819], [1.945, 2.77, 7.815], [-1.991, 8.25, 7.903], [0.035, 4.226, 7.942], [-5.833, 6.732, 9.626], [3.78, 5.63, 9.69], [-2.023, 1.645, 9.853], [-3.836, 5.245, 9.886], [-2.042, 6.878, 9.918], [0.06, 5.629, 9.957], [-4.223, 9.816, 11.578], [-5.626, 7.979, 11.654], [-3.09, 3.639, 11.653], [-3.29, 7.654, 11.837], [-7.092, 6.254, 11.996], [-5.122, 4.887, 12.068], [0.67, 4.842, 12.205], [-1.288, 2.11, 12.261], [-1.137, 7.918, 12.382], [-2.892, 5.698, 12.899], [2.715, 5.532, 13.382], [0.738, 2.742, 13.399], [0.703, 7.023, 13.454], [-1.347, 4.138, 13.466], [-2.933, 9.59, 13.517], [-4.901, 6.755, 13.555], [-5.005, 8.931, 14.587], [-6.991, 6.153, 14.575], [-1.063, 6.139, 14.696], [-3.023, 3.318, 14.83], [-0.193, 3.409, 15.535], [1.806, 6.184, 15.541], [-2.139, 8.977, 15.623], [-4.122, 6.196, 15.68], [-2.098, 6.861, 16.663], [-4.063, 4.087, 16.728], [-0.112, 1.3, 16.666], [1.825, 4.064, 16.679], [-0.118, 5.445, 16.82], [-4.055, 8.265, 16.888], [-2.064, 2.659, 16.884], [-6.034, 5.45, 16.931], [-0.156, 7.541, 17.96], [-4.106, 10.349, 17.939], [-2.097, 4.782, 17.957], [-6.038, 7.56, 17.931], [-3.04, 7.521, 18.898], [0.841, 4.772, 18.884], [-4.998, 4.74, 18.922], [-1.117, 1.999, 18.918], [-3.061, 5.461, 20.08], [0.856, 2.692, 20.014], [-1.112, 8.226, 20.096], [2.804, 5.457, 20.036], [-1.106, 4.077, 20.12], [-5.023, 6.839, 20.066], [0.843, 6.84, 20.109], [-3.068, 9.618, 20.054], [-1.099, 6.143, 21.284], [-5.016, 8.91, 21.196], [-3.075, 3.379, 21.281], [-6.988, 6.153, 21.181], [-4.009, 6.119, 22.205], [-0.134, 3.39, 22.174], [-2.08, 8.92, 22.199], [1.8, 6.164, 22.19]]}, "structure_relaxed_in_r2scan": {"lattice_angstrom": [[3.921, 5.545, 0.0], [-7.841, 5.545, 0.0], [-3.225, 3.677, 42.212]], "species": ["Ni", "Ni", "Ni", "Ni", "Ni", "Ni", "Ni", "Ni", "As", "As", "As", "As", "As", "As", "As", "As", "Ni", "Ni", "Ni", "Ni", "Ni", "Ni", "Ni", "Ni", "Si", "Ge", "Ge", "Si", "Ni", "Ge", "Si", "Si", "Si", "Si", "Ge", "Ge", "Ge", "Si", "Ge", "Ge", "Si", "Si", "Ge", "Si", "Si", "Si", "Si", "Ge", "Ge", "Ge", "Si", "Si", "Si", "Ge", "Ge", "Ge", "Si", "Si", "Si", "Ge", "Ge", "Ge", "Si", "Si", "Si", "Ge", "Ge", "Ge", "Si", "Si", "Si", "Ge", "Ge", "Ge", "Si", "Si", "Si", "Ge", "Ge", "Ge", "Si", "Si", "Si", "Ge", "Ge", "Ge", "Si", "Si", "Si", "Ge", "Ge", "Ge", "Ge", "Ge", "Si", "Si", "Si", "Ge", "Ge", "Si", "Ge", "Si", "Ge", "Si", "Si", "Si", "Ni", "Ni", "Ni", "Ge", "Ge", "Si", "Ge", "Si", "Ni", "Ni", "Ni", "Ni", "Ni", "Ni", "As", "As", "As", "As", "As", "As", "As", "As", "Ni", "Ni", "Ni", "Ni", "Ni", "Ni", "Ni", "Ni", "As", "As", "As", "As", "As", "As", "As", "As", "Ni", "Ni", "Ni", "Ni", "Ni", "Ni", "Ni", "Ni", "As", "As", "As", "As", "As", "As", "As", "As"], "cartesian_positions_angstrom": [[-2.797, 5.945, -18.955], [-0.828, 8.725, -18.994], [1.144, 7.353, -18.864], [1.146, 3.165, -18.782], [-2.781, 10.106, -18.8], [-0.828, 4.546, -18.89], [3.096, 5.947, -18.744], [-4.756, 7.331, -18.802], [-0.875, 6.668, -17.807], [-2.831, 3.9, -17.752], [-6.686, 6.605, -17.511], [-4.76, 9.428, -17.511], [0.234, 3.742, -16.705], [-1.88, 9.486, -16.711], [-3.886, 6.722, -16.705], [2.164, 6.592, -16.654], [0.12, 5.904, -15.865], [-1.819, 7.354, -15.802], [-1.804, 3.218, -15.771], [-3.77, 4.597, -15.708], [0.136, 1.732, -15.419], [-3.766, 8.855, -15.34], [1.949, 4.489, -15.192], [-5.882, 5.749, -15.142], [-1.815, 5.32, -14.67], [0.11, 8.049, -14.584], [-5.675, 7.87, -14.088], [-3.987, 10.841, -14.04], [1.978, 6.811, -13.94], [-2.779, 7.484, -13.644], [0.426, 5.236, -13.632], [-4.196, 5.465, -13.634], [-1.951, 2.544, -12.041], [-5.779, 8.396, -11.719], [-3.91, 9.926, -11.731], [-3.877, 4.062, -11.724], [-0.028, 3.999, -11.657], [-2.037, 8.42, -11.605], [1.921, 6.96, -9.875], [-5.816, 6.931, -9.817], [-0.012, 5.529, -9.8], [-0.004, 0.115, -9.757], [-1.981, 6.898, -9.767], [-3.906, 5.486, -9.778], [-1.976, 2.766, -7.875], [-5.854, 8.335, -7.864], [-1.967, 8.31, -7.828], [-3.904, 9.736, -7.85], [-0.004, 4.147, -7.846], [-3.924, 4.146, -7.809], [-3.926, 5.548, -5.87], [-7.835, 5.552, -5.878], [0.001, 5.535, -5.885], [-1.961, 6.926, -5.872], [-5.876, 6.948, -5.892], [1.962, 6.932, -5.898], [-1.96, 8.317, -3.921], [-5.881, 8.317, -3.921], [-1.96, 2.772, -3.921], [-3.921, 4.158, -3.921], [-3.921, 9.703, -3.921], [0.0, 4.158, -3.921], [-3.921, 5.545, -1.96], [0.0, 0.0, -1.96], [0.0, 5.545, -1.96], [-1.96, 6.931, -1.96], [-5.881, 6.931, -1.96], [1.96, 6.931, -1.96], [-1.96, 8.317, 0.0], [-5.881, 8.317, 0.0], [-1.96, 2.772, 0.0], [-3.921, 4.158, 0.0], [-3.921, 9.703, 0.0], [0.0, 4.158, 0.0], [-3.921, 5.545, 1.96], [-7.841, 5.545, 1.96], [0.0, 5.545, 1.96], [-1.96, 6.931, 1.96], [-5.881, 6.931, 1.96], [1.96, 6.931, 1.96], [-1.96, 8.317, 3.921], [1.96, 2.772, 3.921], [-1.96, 2.772, 3.921], [-3.921, 4.158, 3.921], [-3.921, 9.703, 3.921], [0.0, 4.158, 3.921], [-3.935, 5.539, 5.883], [-7.834, 5.526, 5.861], [0.027, 5.543, 5.912], [-1.956, 6.906, 5.889], [-5.891, 6.924, 5.859], [1.991, 6.935, 5.886], [-3.929, 4.092, 7.796], [-3.908, 9.64, 7.778], [-1.921, 2.838, 7.802], [1.96, 2.756, 7.81], [-1.959, 8.25, 7.876], [0.046, 4.212, 7.932], [-5.81, 6.706, 9.62], [3.812, 5.59, 9.63], [-1.96, 1.584, 9.805], [-3.806, 5.251, 9.885], [-2.023, 6.879, 9.886], [0.082, 5.622, 9.933], [-4.229, 9.829, 11.557], [-5.609, 7.963, 11.644], [-3.148, 3.758, 11.657], [-3.26, 7.702, 11.851], [-7.154, 6.304, 11.899], [-5.191, 4.894, 12.135], [0.652, 4.846, 12.195], [-1.314, 2.127, 12.201], [-1.06, 7.885, 12.258], [-2.88, 5.738, 12.892], [2.711, 5.543, 13.356], [0.743, 2.747, 13.387], [0.703, 7.006, 13.474], [-1.375, 4.109, 13.465], [-2.984, 9.606, 13.527], [-4.881, 6.774, 13.542], [-5.022, 8.936, 14.616], [-6.996, 6.17, 14.575], [-1.127, 6.179, 14.678], [-3.08, 3.327, 14.835], [-0.219, 3.429, 15.501], [1.802, 6.185, 15.518], [-2.132, 8.973, 15.612], [-4.157, 6.211, 15.696], [-2.11, 6.858, 16.715], [-4.071, 4.092, 16.778], [-0.123, 1.316, 16.642], [1.802, 4.066, 16.693], [-0.138, 5.456, 16.79], [-4.052, 8.287, 16.893], [-2.088, 2.667, 16.871], [-6.055, 5.447, 16.941], [-0.165, 7.542, 17.986], [-4.126, 10.366, 17.958], [-2.102, 4.786, 17.982], [-6.047, 7.567, 17.937], [-3.053, 7.536, 18.907], [0.824, 4.781, 18.874], [-5.005, 4.743, 18.948], [-1.11, 1.994, 18.903], [-3.06, 5.468, 20.12], [0.852, 2.696, 20.028], [-1.119, 8.225, 20.13], [2.799, 5.46, 20.052], [-1.119, 4.077, 20.094], [-5.026, 6.844, 20.054], [0.842, 6.849, 20.09], [-3.07, 9.622, 20.066], [-1.11, 6.156, 21.309], [-5.024, 8.916, 21.205], [-3.076, 3.382, 21.305], [-6.968, 6.144, 21.203], [-4.018, 6.131, 22.221], [-0.152, 3.403, 22.165], [-2.067, 8.92, 22.229], [1.786, 6.176, 22.19]]}}, {"contact_face": "(0001)", "contact_strains_percent": [3.0, -6.1], "area_angstrom2": 108.7, "formula": "As49Ge61Ni62Si63", "electron_barrier_eV": 0.77, "hole_barrier_eV": 0.26, "interface_energy_J_per_m2": 0.81, "rough_electron_barriers_at_the_semiconductors_upper_and_lower_faces_from_the_field_in_its_middle_eV": [0.66, 0.89], "k_mesh": [4, 2, 1], "largest_force_eV_per_angstrom": 0.037, "relaxation_settled": true, "thickest_mixed_layer_angstrom": 2.5, "contact_atoms": 111, "contact_atoms_over_3.6_angstrom_from_the_semiconductors": 64, "structure_from_the_learned_potential": {"lattice_angstrom": [[-7.841, 5.545, 0.0], [-3.921, -11.089, 0.0], [0.784, 5.91, 37.731]], "species": ["Ni", "Ni", "Ni", "Ni", "Ni", "Ni", "Ni", "Ni", "Ni", "Ni", "As", "As", "As", "As", "As", "As", "Ge", "As", "As", "As", "Ni", "Ni", "Ni", "Ni", "Ni", "Ni", "Ni", "Ni", "Ge", "Si", "Si", "Ni", "Si", "Si", "Ni", "Ge", "Si", "Si", "Ge", "Si", "Ge", "Si", "Ge", "Si", "Ge", "Ge", "Si", "Si", "Ge", "Ge", "Ge", "Si", "Si", "Si", "Si", "Si", "Si", "Si", "Ge", "Ge", "Ge", "Ge", "Ge", "Si", "Si", "Si", "Si", "Si", "Ge", "Ge", "Ge", "Ge", "Ge", "Si", "Si", "Si", "Si", "Si", "Ge", "Ge", "Ge", "Ge", "Ge", "Si", "Si", "Si", "Si", "Si", "Ge", "Ge", "Ge", "Ge", "Ge", "Si", "Si", "Si", "Si", "Si", "Ge", "Ge", "Ge", "Ge", "Ge", "Si", "Si", "Si", "Si", "Si", "Ge", "Ge", "Ge", "Ge", "Ge", "Si", "Si", "Si", "Si", "Si", "Ge", "Ge", "Ge", "Ge", "Ge", "Ge", "Si", "Ge", "Si", "Ge", "Ge", "Si", "Si", "Ge", "Si", "Ge", "Ge", "Si", "Si", "Si", "Ge", "Si", "Ge", "Si", "Ge", "Si", "Ni", "Ge", "Ge", "Si", "Ge", "Si", "Ge", "Si", "Ge", "Ni", "Si", "Ni", "Ni", "Ni", "Ni", "Ni", "Ni", "Ni", "Ni", "Ni", "Ni", "As", "As", "As", "As", "As", "As", "As", "As", "As", "As", "Ni", "Ni", "Ni", "Ni", "Ni", "Ni", "Ni", "Ni", "Ni", "Ni", "As", "As", "As", "As", "As", "As", "As", "As", "As", "As", "Ni", "Ni", "Ni", "Ni", "Ni", "Ni", "Ni", "Ni", "Ni", "Ni", "As", "As", "As", "As", "As", "As", "As", "As", "As", "As", "Ni", "Ni", "Ni", "Ni", "Ni", "Ni", "Ni", "Ni", "Ni", "Ni", "As", "As", "As", "As", "As", "As", "As", "As", "As", "As"], "cartesian_positions_angstrom": [[-3.447, -5.927, -14.334], [-7.832, -1.586, -14.3], [-6.224, -8.234, -14.348], [-5.15, 0.653, -14.229], [-6.01, 4.145, -14.251], [-10.496, -4.061, -14.282], [-1.635, -0.505, -14.204], [-4.206, -2.872, -14.138], [-8.937, 1.749, -14.107], [-7.014, -5.069, -14.117], [-9.935, -2.037, -13.36], [-4.463, 2.639, -13.287], [-7.221, 0.369, -13.108], [-4.711, -9.608, -13.108], [-6.41, -3.105, -13.012], [-3.658, -0.608, -12.792], [-7.995, 3.69, -12.803], [-9.063, -5.228, -12.81], [-5.687, -6.587, -12.795], [-2.976, -4.277, -12.596], [-3.535, -6.518, -11.849], [-7.376, -1.463, -11.715], [-5.903, 3.854, -11.674], [-1.51, -0.227, -11.602], [-4.623, -2.457, -11.618], [-8.519, 1.701, -11.564], [-7.889, -3.868, -11.24], [-4.372, 1.442, -11.313], [-7.192, -7.545, -11.048], [-9.522, -2.06, -10.97], [-2.331, -2.307, -10.918], [-4.085, -9.274, -10.9], [-5.627, -0.45, -10.701], [-7.434, 5.152, -10.316], [-3.506, -0.544, -10.163], [-6.367, 2.001, -10.197], [-2.29, 1.424, -10.037], [-7.977, -0.232, -9.901], [-5.701, -3.989, -9.919], [-3.904, -5.649, -9.847], [-9.788, -4.11, -9.68], [-7.698, -5.562, -9.785], [-1.97, -4.252, -9.455], [-5.924, -8.448, -7.956], [-3.881, -1.307, -7.977], [-7.81, 4.259, -7.971], [-5.936, 2.798, -7.915], [-5.812, -2.756, -7.853], [-3.982, -6.997, -7.851], [-7.835, -6.945, -7.809], [-7.804, -1.414, -7.786], [-9.803, -2.755, -7.729], [-1.912, -2.682, -7.7], [-3.92, -0.014, -5.936], [-7.829, -5.548, -5.867], [-0.006, 0.001, -5.925], [-3.941, -5.57, -5.902], [-7.824, 0.015, -5.874], [-5.872, -4.149, -5.893], [-5.867, 1.402, -5.925], [-1.958, -4.177, -5.838], [-1.97, 1.378, -5.899], [-9.799, -4.186, -5.831], [-5.881, -8.317, -3.921], [-5.881, -2.772, -3.921], [-9.802, -2.772, -3.921], [-1.96, -2.772, -3.921], [-5.881, 2.772, -3.921], [-3.921, -1.386, -3.921], [-7.841, -6.931, -3.921], [-7.841, 4.158, -3.921], [-3.921, -6.931, -3.921], [-7.841, -1.386, -3.921], [-3.921, -5.545, -1.96], [-3.921, 0.0, -1.96], [-7.841, 0.0, -1.96], [-11.762, -5.545, -1.96], [-7.841, -5.545, -1.96], [-1.96, 1.386, -1.96], [-5.881, -4.158, -1.96], [-9.802, -4.158, -1.96], [-1.96, -4.158, -1.96], [-5.881, 1.386, -1.96], [-1.96, -2.772, 0.0], [-5.881, -8.317, 0.0], [-5.881, 2.772, 0.0], [-9.802, -2.772, 0.0], [-5.881, -2.772, 0.0], [-3.921, -6.931, 0.0], [-3.921, -1.386, 0.0], [-7.841, -1.386, 0.0], [-7.841, 4.158, 0.0], [-7.841, -6.931, 0.0], [-11.762, -5.545, 1.96], [-3.921, -5.545, 1.96], [-7.841, -5.545, 1.96], [-7.841, 0.0, 1.96], [-3.921, 0.0, 1.96], [-1.96, -4.158, 1.96], [-1.96, 1.386, 1.96], [-5.881, 1.386, 1.96], [-9.802, -4.158, 1.96], [-5.881, -4.158, 1.96], [-9.802, -2.772, 3.921], [-1.96, -2.772, 3.921], [-5.881, -2.772, 3.921], [-5.881, 2.772, 3.921], [-5.881, -8.317, 3.921], [-7.841, 4.158, 3.921], [-3.921, -6.931, 3.921], [-7.841, -6.931, 3.921], [-7.841, -1.386, 3.921], [-3.921, -1.386, 3.921], [-7.845, -0.032, 5.902], [-0.006, 0.013, 5.894], [-3.939, -0.004, 5.894], [-7.836, -5.521, 5.86], [-3.915, -5.565, 5.895], [-9.803, -4.151, 5.898], [-1.952, -4.172, 5.855], [-5.859, -4.156, 5.895], [-5.904, 1.385, 5.88], [-1.977, 1.384, 5.895], [-7.861, -6.924, 7.788], [-1.936, -2.748, 7.774], [-3.934, -6.992, 7.842], [-5.909, 2.829, 7.802], [-7.829, -1.453, 7.866], [-3.913, -1.391, 7.866], [-5.929, -8.312, 7.861], [-5.863, -2.806, 7.896], [-7.864, 4.228, 7.905], [-9.812, -2.816, 7.911], [-1.886, -4.25, 9.594], [-5.88, 1.408, 9.704], [-7.765, -0.052, 9.795], [-3.843, -5.6, 9.791], [-7.88, -5.637, 9.789], [-5.856, -4.255, 9.833], [-3.929, 0.005, 9.853], [-9.815, -4.178, 9.91], [-0.102, 0.073, 9.916], [-5.921, -9.56, 9.908], [-2.131, -3.084, 11.615], [-3.869, 1.578, 11.71], [-3.909, -1.396, 11.826], [-8.191, -6.906, 11.823], [-6.051, 2.399, 11.868], [-7.545, -1.065, 11.988], [-6.774, -3.566, 12.03], [-0.737, -0.918, 12.047], [-5.851, -8.193, 12.041], [-3.707, -6.196, 12.107], [-4.526, -3.863, 12.098], [-9.455, -3.214, 12.13], [-6.136, -5.916, 12.379], [-8.104, 2.468, 12.918], [-6.368, 4.273, 13.109], [-3.767, -8.402, 13.222], [-5.747, -1.973, 13.312], [-8.223, -4.8, 13.299], [-9.498, -1.307, 13.332], [-2.425, -4.445, 13.323], [-2.631, -0.138, 13.391], [-6.196, 0.792, 13.402], [-10.402, -4.797, 14.146], [-8.332, 0.581, 14.354], [-5.839, -9.241, 14.301], [-4.262, -3.736, 14.451], [-7.682, -2.679, 14.586], [-4.674, -0.385, 14.628], [-6.749, -6.033, 14.659], [-1.317, -1.613, 14.677], [-5.49, 2.805, 14.71], [-3.295, -7.009, 14.993], [-2.154, -3.487, 15.768], [-7.077, 4.391, 15.74], [-7.291, -8.011, 15.77], [-3.843, -9.141, 15.8], [-8.38, -4.539, 15.82], [-5.491, -2.276, 15.865], [-4.827, -5.518, 15.893], [-8.97, -1.166, 15.924], [-6.312, 0.945, 15.914], [-2.739, -0.013, 15.92], [-5.401, -7.568, 17.137], [-9.739, -3.12, 17.149], [-6.269, -4.194, 17.128], [-0.679, 0.191, 17.135], [-8.943, -6.48, 17.004], [-3.445, -1.996, 17.11], [-7.787, 2.444, 17.011], [-4.217, 1.338, 17.188], [-2.688, -5.289, 17.196], [-6.99, -0.89, 17.201], [-7.518, -7.81, 18.382], [-3.955, -8.961, 18.394], [-8.233, -4.61, 18.374], [-2.718, -0.149, 18.409], [-7.086, 4.272, 18.363], [-5.529, -2.316, 18.389], [-1.914, -3.379, 18.374], [-6.274, 1.033, 18.401], [-4.715, -5.696, 18.415], [-9.081, -1.222, 18.42], [-6.795, -5.981, 19.698], [-3.244, -7.094, 19.708], [-7.591, -2.68, 19.643], [-6.005, -9.281, 19.65], [-10.309, -4.871, 19.614], [-4.789, -0.456, 19.682], [-1.24, -1.553, 19.714], [-5.597, 2.911, 19.664], [-4.029, -3.763, 19.606], [-8.316, 0.684, 19.66], [-7.499, -7.878, 20.988], [-3.913, -8.949, 20.979], [-8.32, -4.517, 20.936], [-2.738, -0.118, 20.91], [-7.02, 4.347, 20.924], [-5.532, -2.378, 20.888], [-1.994, -3.442, 20.913], [-6.219, 1.006, 20.935], [-4.781, -5.661, 20.949], [-8.989, -1.246, 20.94], [-5.454, -7.554, 22.232], [-9.783, -3.056, 22.308], [-6.242, -4.233, 22.199], [-0.665, 0.248, 22.171], [-8.903, -6.451, 22.284], [-3.421, -2.009, 22.178], [-7.699, 2.364, 22.186], [-4.219, 1.29, 22.219], [-2.745, -5.357, 22.109], [-6.96, -0.878, 22.158]]}, "structure_relaxed_in_r2scan": {"lattice_angstrom": [[-7.841, 5.545, 0.0], [-3.921, -11.089, 0.0], [0.682, 5.882, 37.714]], "species": ["Ni", "Ni", "Ni", "Ni", "Ni", "Ni", "Ni", "Ni", "Ni", "Ni", "As", "As", "As", "As", "As", "As", "Ge", "As", "As", "As", "Ni", "Ni", "Ni", "Ni", "Ni", "Ni", "Ni", "Ni", "Ge", "Si", "Si", "Ni", "Si", "Si", "Ni", "Ge", "Si", "Si", "Ge", "Si", "Ge", "Si", "Ge", "Si", "Ge", "Ge", "Si", "Si", "Ge", "Ge", "Ge", "Si", "Si", "Si", "Si", "Si", "Si", "Si", "Ge", "Ge", "Ge", "Ge", "Ge", "Si", "Si", "Si", "Si", "Si", "Ge", "Ge", "Ge", "Ge", "Ge", "Si", "Si", "Si", "Si", "Si", "Ge", "Ge", "Ge", "Ge", "Ge", "Si", "Si", "Si", "Si", "Si", "Ge", "Ge", "Ge", "Ge", "Ge", "Si", "Si", "Si", "Si", "Si", "Ge", "Ge", "Ge", "Ge", "Ge", "Si", "Si", "Si", "Si", "Si", "Ge", "Ge", "Ge", "Ge", "Ge", "Si", "Si", "Si", "Si", "Si", "Ge", "Ge", "Ge", "Ge", "Ge", "Ge", "Si", "Ge", "Si", "Ge", "Ge", "Si", "Si", "Ge", "Si", "Ge", "Ge", "Si", "Si", "Si", "Ge", "Si", "Ge", "Si", "Ge", "Si", "Ni", "Ge", "Ge", "Si", "Ge", "Si", "Ge", "Si", "Ge", "Ni", "Si", "Ni", "Ni", "Ni", "Ni", "Ni", "Ni", "Ni", "Ni", "Ni", "Ni", "As", "As", "As", "As", "As", "As", "As", "As", "As", "As", "Ni", "Ni", "Ni", "Ni", "Ni", "Ni", "Ni", "Ni", "Ni", "Ni", "As", "As", "As", "As", "As", "As", "As", "As", "As", "As", "Ni", "Ni", "Ni", "Ni", "Ni", "Ni", "Ni", "Ni", "Ni", "Ni", "As", "As", "As", "As", "As", "As", "As", "As", "As", "As", "Ni", "Ni", "Ni", "Ni", "Ni", "Ni", "Ni", "Ni", "Ni", "Ni", "As", "As", "As", "As", "As", "As", "As", "As", "As", "As"], "cartesian_positions_angstrom": [[-3.389, -5.876, -14.3], [-7.777, -1.574, -14.299], [-6.203, -8.213, -14.331], [-5.067, 0.686, -14.195], [-6.044, 4.141, -14.131], [-10.508, -3.96, -14.294], [-1.478, -0.511, -14.175], [-4.158, -2.805, -14.142], [-8.79, 1.794, -14.076], [-6.941, -5.022, -14.166], [-9.856, -1.997, -13.318], [-4.413, 2.703, -13.26], [-7.126, 0.362, -13.09], [-4.71, -9.569, -13.083], [-6.388, -3.13, -12.898], [-3.571, -0.648, -12.868], [-7.906, 3.692, -12.622], [-8.985, -5.114, -12.907], [-5.601, -6.529, -12.843], [-2.895, -4.244, -12.586], [-3.502, -6.494, -11.839], [-7.445, -1.444, -11.706], [-5.741, 4.016, -11.512], [-1.522, -0.247, -11.574], [-4.524, -2.466, -11.637], [-8.456, 1.642, -11.498], [-7.911, -3.874, -11.107], [-4.34, 1.287, -11.428], [-7.108, -7.633, -11.129], [-9.53, -2.01, -10.921], [-2.283, -2.341, -10.875], [-4.101, -9.311, -10.887], [-5.598, -0.53, -10.715], [-7.412, 5.159, -10.257], [-3.484, -0.606, -10.124], [-6.271, 1.946, -10.203], [-2.336, 1.376, -10.002], [-7.904, -0.199, -9.854], [-5.764, -3.976, -10.025], [-3.94, -5.613, -9.863], [-9.917, -3.967, -9.601], [-8.284, -5.801, -10.006], [-1.972, -4.272, -9.428], [-5.948, -8.419, -7.96], [-3.906, -1.348, -7.948], [-7.805, 4.239, -7.95], [-5.938, 2.753, -7.89], [-5.85, -2.793, -7.877], [-4.014, -6.947, -7.851], [-7.894, -6.939, -7.882], [-7.807, -1.401, -7.756], [-9.831, -2.687, -7.642], [-1.916, -2.69, -7.681], [-3.932, -0.021, -5.925], [-7.848, -5.561, -5.894], [-0.019, 0.013, -5.919], [-3.964, -5.55, -5.887], [-7.83, 0.019, -5.848], [-5.901, -4.154, -5.895], [-5.876, 1.386, -5.902], [-1.967, -4.182, -5.826], [-1.991, 1.386, -5.905], [-9.812, -4.191, -5.814], [-5.881, -8.317, -3.921], [-5.881, -2.772, -3.921], [-9.802, -2.772, -3.921], [-1.96, -2.772, -3.921], [-5.881, 2.772, -3.921], [-3.921, -1.386, -3.921], [-7.841, -6.931, -3.921], [-7.841, 4.158, -3.921], [-3.921, -6.931, -3.921], [-7.841, -1.386, -3.921], [-3.921, -5.545, -1.96], [-3.921, 0.0, -1.96], [-7.841, 0.0, -1.96], [-11.762, -5.545, -1.96], [-7.841, -5.545, -1.96], [-1.96, 1.386, -1.96], [-5.881, -4.158, -1.96], [-9.802, -4.158, -1.96], [-1.96, -4.158, -1.96], [-5.881, 1.386, -1.96], [-1.96, -2.772, 0.0], [-5.881, -8.317, 0.0], [-5.881, 2.772, 0.0], [-9.802, -2.772, 0.0], [-5.881, -2.772, 0.0], [-3.921, -6.931, 0.0], [-3.921, -1.386, 0.0], [-7.841, -1.386, 0.0], [-7.841, 4.158, 0.0], [-7.841, -6.931, 0.0], [-11.762, -5.545, 1.96], [-3.921, -5.545, 1.96], [-7.841, -5.545, 1.96], [-7.841, 0.0, 1.96], [-3.921, 0.0, 1.96], [-1.96, -4.158, 1.96], [-1.96, 1.386, 1.96], [-5.881, 1.386, 1.96], [-9.802, -4.158, 1.96], [-5.881, -4.158, 1.96], [-9.802, -2.772, 3.921], [-1.96, -2.772, 3.921], [-5.881, -2.772, 3.921], [-5.881, 2.772, 3.921], [-5.881, -8.317, 3.921], [-7.841, 4.158, 3.921], [-3.921, -6.931, 3.921], [-7.841, -6.931, 3.921], [-7.841, -1.386, 3.921], [-3.921, -1.386, 3.921], [-7.835, -0.029, 5.905], [0.004, 0.014, 5.892], [-3.931, 0.0, 5.886], [-7.828, -5.516, 5.852], [-3.906, -5.554, 5.881], [-9.793, -4.152, 5.891], [-1.944, -4.17, 5.848], [-5.853, -4.154, 5.9], [-5.898, 1.386, 5.88], [-1.969, 1.38, 5.89], [-7.85, -6.916, 7.771], [-1.928, -2.745, 7.757], [-3.909, -6.996, 7.804], [-5.893, 2.833, 7.8], [-7.809, -1.447, 7.872], [-3.903, -1.383, 7.854], [-5.913, -8.297, 7.835], [-5.847, -2.808, 7.906], [-7.854, 4.226, 7.896], [-9.79, -2.814, 7.891], [-1.878, -4.247, 9.572], [-5.852, 1.426, 9.712], [-7.75, -0.028, 9.792], [-3.806, -5.635, 9.745], [-7.882, -5.617, 9.761], [-5.826, -4.281, 9.849], [-3.908, 0.009, 9.84], [-9.808, -4.149, 9.91], [-0.092, 0.081, 9.901], [-5.9, -9.535, 9.889], [-2.116, -3.086, 11.582], [-3.815, 1.645, 11.616], [-3.908, -1.417, 11.794], [-8.167, -6.864, 11.812], [-5.992, 2.394, 11.908], [-7.567, -1.057, 11.989], [-6.789, -3.531, 12.051], [-0.742, -0.936, 12.02], [-5.811, -8.145, 12.021], [-3.696, -6.151, 12.093], [-4.533, -3.83, 12.118], [-9.42, -3.195, 12.131], [-6.104, -5.888, 12.434], [-8.067, 2.471, 12.877], [-6.34, 4.29, 13.119], [-3.757, -8.43, 13.244], [-5.731, -1.924, 13.299], [-8.22, -4.796, 13.312], [-9.527, -1.287, 13.328], [-2.408, -4.419, 13.312], [-2.642, -0.147, 13.353], [-6.225, 0.781, 13.432], [-10.386, -4.798, 14.215], [-8.354, 0.619, 14.389], [-5.872, -9.228, 14.254], [-4.261, -3.749, 14.447], [-7.663, -2.665, 14.583], [-4.692, -0.374, 14.656], [-6.768, -6.026, 14.685], [-1.319, -1.633, 14.648], [-5.48, 2.781, 14.688], [-3.314, -6.979, 14.986], [-2.156, -3.484, 15.769], [-7.088, 4.332, 15.722], [-7.299, -8.019, 15.759], [-3.937, -9.083, 15.783], [-8.394, -4.52, 15.817], [-5.516, -2.314, 15.843], [-4.845, -5.493, 15.886], [-8.978, -1.214, 15.906], [-6.345, 0.958, 15.922], [-2.706, 0.034, 15.85], [-5.422, -7.577, 17.161], [-9.763, -3.133, 17.158], [-6.303, -4.199, 17.127], [-0.681, 0.175, 17.082], [-8.971, -6.48, 17.002], [-3.468, -1.992, 17.086], [-7.802, 2.429, 17.028], [-4.221, 1.33, 17.17], [-2.688, -5.308, 17.189], [-7.015, -0.908, 17.186], [-7.543, -7.808, 18.382], [-3.949, -8.983, 18.388], [-8.253, -4.61, 18.393], [-2.708, -0.185, 18.376], [-7.117, 4.277, 18.362], [-5.556, -2.315, 18.378], [-1.922, -3.345, 18.366], [-6.26, 1.005, 18.403], [-4.718, -5.705, 18.413], [-9.077, -1.249, 18.444], [-6.802, -5.976, 19.69], [-3.251, -7.095, 19.724], [-7.591, -2.683, 19.703], [-6.02, -9.295, 19.6], [-10.318, -4.887, 19.621], [-4.801, -0.458, 19.674], [-1.262, -1.547, 19.749], [-5.604, 2.905, 19.645], [-4.016, -3.761, 19.568], [-8.326, 0.679, 19.623], [-7.484, -7.879, 20.97], [-3.955, -8.982, 20.952], [-8.345, -4.549, 20.967], [-2.783, -0.11, 20.92], [-7.018, 4.328, 20.923], [-5.476, -2.398, 20.89], [-2.004, -3.467, 20.911], [-6.252, 1.012, 20.929], [-4.802, -5.656, 20.948], [-9.023, -1.226, 20.983], [-5.457, -7.57, 22.24], [-9.827, -3.069, 22.286], [-6.244, -4.258, 22.203], [-0.686, 0.25, 22.195], [-8.929, -6.471, 22.303], [-3.458, -2.011, 22.188], [-7.752, 2.352, 22.196], [-4.245, 1.308, 22.213], [-2.777, -5.374, 22.115], [-6.985, -0.9, 22.136]]}}], "notes_on_the_results": {"notes": ["in 1 of its 3 cells the two crystals have mixed, so the interface isn't abrupt: the barrier there is that of the mixed layer found, and not of the contact's own crystal and face, and the interface energy includes the heat of that reaction, as far as this thin cell and short search let it go", "the search could add or remove atoms at the chemical potentials given, as if from a reservoir, and the interface energy includes what that gained; had the two crystals been their only source, with pure elements left over, the same cells would give 1.02 J/m², or less if those elements reacted in turn"]}, "run_times": ["structure search with the learned potential PET-MAD, 3 runs (160 to 262 atoms): 805 to 1,827 s each on 16 vCPUs (AMD EPYC, Intel Xeon).", "r²SCAN relaxation in our DFT code, 2 runs (235 to 262 atoms): 292 to 295 s each on 60 vCPUs (AMD EPYC).", "r²SCAN single point in our DFT code (262 atoms): 819 s on 60 vCPUs (AMD EPYC).", "r²SCAN relaxation in our DFT code (160 atoms): 156 s on 16 vCPUs (AMD EPYC).", "r²SCAN single point in our DFT code (160 atoms): 340 s on 16 vCPUs (AMD EPYC).", "r²SCAN single point in our DFT code (235 atoms): 222 s on 60 vCPUs (AMD EPYC)."]}